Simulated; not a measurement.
{"formula": "C14H14N4O6", "space_group": "P-1", "property": "effective masses", "method": {"name": "r²SCAN+rVV10 without spin–orbit coupling or phonons, as the bare bands' conductivity masses, averaged over each edge's carriers at 300 K", "program": "The DFT code and BoltzTraP2 26.3.1"}, "notes": ["A carrier's mass is the harmonic mean over directions.", "The distance to the next band is the least at one k-point, among the states within 0.1 eV of the edge.", "A density-of-states mass gives the effective density of states at 300 K, and can lie under the conductivity mass where a band isn't parabolic.", "Values are capped at 50 mₑ. A heavier mass is only rough, and the interpolation's noise can make it far too light.", "Coordinates of k are in the reciprocal axes of the conventional cell.", "The remaining notes are on the crystal's structure and ground state.", "In a crystal of molecules, the gap in r²SCAN+rVV10 was typically 35 to 45% narrower than by G₀W₀ in our tests."], "values": {"electron_mass_mₑ": 4.2, "electron_masses_by_direction_mₑ": {"at 20° from [110]": 2.4, "at 18° from [1−10]": 3.7, "at 2° from the normal to the ab plane": 27}, "electron_density_of_states_mass_mₑ": 4.4, "effective_density_of_conduction_states_at_300_K_per_cm3": 2.3e+20, "conduction_bottom_at": "zone-boundary point k = (0.5, −0.5, 0.5)", "distance_to_the_next_conduction_band_eV": 0.09, "hole_mass_mₑ": 18, "hole_masses_by_direction_mₑ": {"at 5° from [1−10]": 6.8, "at 22° from the normal to the bc plane": "over 50", "at 10° from the normal to the ab plane": "over 50"}, "hole_density_of_states_mass_mₑ": 15, "effective_density_of_valence_states_at_300_K_per_cm3": 1.4e+21, "valence_top_at": "Γ", "distance_to_the_next_valence_band_eV": 0.11}, "structure": {"cell": {"a": 3.599, "b": 7.382, "c": 12.347, "alpha": 97.88, "beta": 88.76, "gamma": 93.96}, "sites": [["C", "2i", 0.0182, 0.3283, 0.2745], ["C", "2i", 0.0136, 0.3281, 0.7858], ["C", "2i", 0.1232, 0.5296, 0.1441], ["C", "2i", 0.1221, 0.5346, 0.6518], ["C", "2i", 0.1405, 0.3603, 0.6824], ["C", "2i", 0.2852, 0.2094, 0.6019], ["C", "2i", 0.4587, 0.0576, 0.9536], ["H", "2i", 0.0428, 0.1901, 0.2917], ["H", "2i", 0.0137, 0.1956, 0.8134], ["H", "2i", 0.2388, 0.2619, 0.1154], ["H", "2i", 0.2324, 0.5459, 0.0637], ["H", "2i", 0.2175, 0.5638, 0.5719], ["H", "2i", 0.4154, 0.0583, 0.7249], ["H", "2i", 0.5011, 0.0402, 0.4108], ["O", "2i", 0.2955, 0.2259, 0.5032], ["O", "2i", 0.3459, 0.2141, 0.9834], ["O", "2i", 0.4892, 0.0151, 0.1431], ["N", "2i", 0.1337, 0.3636, 0.1753], ["N", "2i", 0.3935, 0.0636, 0.6425]], "relaxed_in": "r²SCAN+rVV10", "starting_structure": "a measured one, of the deuterated compound, from the Crystallography Open Database"}, "ground_state": {"method": "r²SCAN+rVV10", "program": "dft", "energy_above_hull_meV_per_atom": 181, "magnetic_order": "none"}, "notes_on_the_results": {"notes": ["Holes, whose edge lies at Γ: 6.80 mₑ at 5° from [1−10], 70 at 22° from the normal to the bc plane and 120 at 10° from the normal to the ab plane, with a harmonic mean of 17.7. Their density-of-states mass, with all bands and valleys, is 14.6 mₑ. At the edge's own wavevector, the next band lies 0.22 eV lower. Among the states within 0.1 eV of the edge, that vertical distance falls to about 0.11 eV."], "on_the_method": {"known_error": "We have no test on crystals of molecules or on bands as narrow as its electrons' and holes', whose masses depend strongly on the functional, and whose real carriers often hop as small polarons."}}, "run_times": {"this_property": ["r²SCAN+rVV10 single point with band energies, 5 runs (38 atoms, 30 k-points): from 9 s (bands at 2 k-points) to 31 s (bands at 320 k-points) on 16 vCPUs (Intel Xeon), summing to 1.7 min.", "BoltzTraP2, band interpolation and Boltzmann transport (38 atoms, 4 bands, 348 irreducible k-points): 4 s on 4 vCPUs (AMD EPYC).", "Together these used 28 vCPU-minutes."]}}